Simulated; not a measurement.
{"formula": "C12H14O2", "space_group": "P-1", "property": "refractive index and optical absorption", "method": {"name": "r²SCAN+rVV10 by independent particles, moved to HSE06's gap, without excitons, local fields, phonons or spin–orbit coupling", "program": "dft", "known_error": "In our tests on three crystals of molecules or rare-gas atoms the refractive index was 6 to 9% too high, partly because their relaxed cells are denser than the measured ones."}, "notes": ["Local fields, which are strong in a molecule or a molecular ion, would lower the index most along its bonds, and can halve the birefringence, though they hardly changed a carbonate's.", "The onsets rest on HSE06's gap, which is too narrow in such crystals, and leave out excitons, which lower a real edge and so take back much of that error, or reverse it. In our two tests, that gap lay 0.3 and 0.4 eV above the measured edge of absorption.", "Coordinates of k are in the reciprocal axes of the conventional cell.", "The remaining notes are on the crystal's structure and ground state.", "In a crystal of molecules, the gap in r²SCAN+rVV10 was typically 35 to 45% narrower than by G₀W₀ in our tests."], "values": {"refractive_index_at_long_wavelengths": 1.68, "electronic_permittivity": 2.81, "refractive_index_at_589_nm": 1.7, "refractive_index_at_589_nm_by_polarisation": {"at 12° from c": 1.63, "at 36° from a": 1.67, "at 44° from b": 1.79}, "birefringence_at_long_wavelengths": 0.146, "birefringence_at_589_nm": 0.161, "abbe_number": 51, "onset_of_direct_absorption_at_1_per_μm_eV": 5.7, "onset_above_band_gap_eV": 0.02, "onset_of_direct_absorption_at_10_per_μm_eV": 6.43, "direct_absorption_at_589_nm_per_μm": 0, "efficiency_of_an_ideal_solar_cell_0.5_μm_thick_by_direct_absorption_percent": 0.0}, "structure": {"cell": {"a": 6.466, "b": 7.049, "c": 10.5, "alpha": 78.08, "beta": 73.97, "gamma": 82.55}, "sites": [["C", "2i", 0.0151, 0.047, 0.2567], ["C", "2i", 0.0155, 0.298, 0.8884], ["C", "2i", 0.0727, 0.2978, 0.7366], ["C", "2i", 0.0693, 0.8316, 0.2936], ["C", "2i", 0.1596, 0.7639, 0.4246], ["C", "2i", 0.2233, 0.6413, 0.0561], ["C", "2i", 0.2949, 0.9319, 0.417], ["C", "2i", 0.3158, 0.8042, 0.2201], ["C", "2i", 0.328, 0.6421, 0.3377], ["C", "2i", 0.3642, 0.9889, 0.2622], ["C", "2i", 0.3705, 0.7809, 0.0754], ["C", "2i", 0.4175, 0.4622, 0.3541], ["H", "2i", 0.0496, 0.4467, 0.6837], ["H", "2i", 0.0548, 0.1524, 0.9419], ["H", "2i", 0.1153, 0.3966, 0.9082], ["H", "2i", 0.0553, 0.7029, 0.5212], ["H", "2i", 0.2062, 0.0544, 0.462], ["H", "2i", 0.2425, 0.249, 0.6998], ["H", "2i", 0.2548, 0.6392, 0.9487], ["H", "2i", 0.2595, 0.4936, 0.1067], ["H", "2i", 0.345, 0.9236, 0.014], ["H", "2i", 0.4301, 0.8809, 0.4614], ["H", "2i", 0.5207, 0.0473, 0.2176], ["H", "2i", 0.3828, 0.3704, 0.4528], ["H", "2i", 0.4708, 0.5981, 0.728], ["H", "2i", 0.4591, 0.2679, 0.96], ["O", "2i", 0.1558, 0.8654, 0.7506], ["O", "2i", 0.1997, 0.1373, 0.2262]], "relaxed_in": "r²SCAN+rVV10", "starting_structure": "a measured one from the Crystallography Open Database"}, "ground_state": {"method": "r²SCAN+rVV10", "program": "dft", "energy_above_hull_meV_per_atom": 198, "magnetic_order": "none"}, "notes_on_the_results": {"notes": ["Every transition is moved up by 1.05 eV, which makes the least direct gap 5.70 eV, as in HSE06. The band gap in HSE06 is 5.68 eV, and without phonons nothing is absorbed between the two.", "The transition across r²SCAN+rVV10's least direct gap, at a point near k = (0.46, 0.09, −0.24), is weak: its Kane energy 2|p|²/m is 0.56 eV, as a mean over polarisations. The first transition at that point whose mean Kane energy is 1 eV or more lies 0.90 eV higher.", "Some polarisation reaches 1 per μm at 5.70 eV, and at 6.68 eV all of them do, a spread of 0.98 eV. The first polarisation lies at 33° from b and the last at 26° from c, 89° apart. In between, the strongest absorption falls back to 0.02 per μm, at 6.33 eV.", "Up to 13 eV, the mean ε₂, smoothed by 0.1 eV, has peaks of 0.39 at 5.9 eV and 2.7 at 6.7 eV.", "The remaining notes are on the crystal's structure and ground state.", "Its volume ends 8% smaller than in the measured structure from which it began. The calculation leaves out thermal and zero-point expansion."]}, "run_times": {"this_property": ["HSE06 single point with band energies (56 atoms, 18 k-points, bands at 8 k-points): 40 s on 16 vCPUs (Intel Xeon).", "r²SCAN+rVV10 single point with independent-particle optics (56 atoms, 40 k-points, 194 bands, k·p interpolation between the k-points): 26 s on 16 vCPUs (AMD EPYC).", "r²SCAN+rVV10 single point with independent-particle optics (56 atoms, 40 k-points, 1 k-point for the optics, 85 empty bands): 28 s on 16 vCPUs (Intel Xeon).", "Together these used 25 vCPU-minutes."]}}